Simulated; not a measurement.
{"formula": "Sc4Se3S2", "space_group": "C2/m", "property": "plasma frequency and Fermi velocity", "method": {"name": "r²SCAN", "program": "The DFT code and BoltzTraP2 26.3.1", "known_error": "In our tests on 28 metals, its plasma frequencies missed the measured ones by 13% in the median and were mostly too high, most of all in the magnets Fe and FeSn, at 1.7 and 2.6 times the measured."}, "notes": ["BoltzTraP2 interpolated the bands from 850 irreducible k-points. The sums over the Fermi surface are at 300 K, without spin–orbit coupling. The plasma frequency is Drude's, unscreened. All electrons are taken to have one mean free path λ, which isn't calculated. Correlations that make electrons heavier are left out."], "values": {"plasma_frequency_eV": 3.15, "rms_fermi_velocity_1e5_m_per_s": 4.45, "resistivity_times_mean_free_path_1e-16_ohm_m2": 23.2, "lowest_plasma_frequency_eV": 2.83, "highest_plasma_frequency_eV": 3.36, "resistivity_times_mean_free_path_along_best_axis_1e-16_ohm_m2": 21.3, "resistivity_times_mean_free_path_along_worst_axis_1e-16_ohm_m2": 26.6}, "structure": {"cell": {"a": 12.704, "b": 3.807, "c": 9.387, "beta": 121.43}, "sites": [["Sc", "4i", 0.2068, 0, 0.3174], ["Sc", "4i", 0.4061, 0, 0.1097], ["Se", "2a", 0, 0, 0], ["Se", "4i", 0.196, 0, 0.7941], ["S", "4i", 0.3929, 0, 0.6085]], "relaxed_in": "r²SCAN", "starting_structure": "a calculated one from the Alexandria database"}, "ground_state": {"method": "r²SCAN", "program": "dft", "energy_above_hull_meV_per_atom": 37, "magnetic_order": "none"}, "notes_on_the_results": {"notes": ["The plasma frequency is 3.36 eV at 28° from the normal to the bc plane, 3.24 along b and 2.83 at 28° from c, with a root mean square of 3.15.", "The resistivity times λ is 21.3 × 10⁻¹⁶ Ω m² along b, 22.3 at 18° from the normal to the bc plane and 26.6 at 18° from c, with a harmonic mean of 23.2."]}, "run_times": {"this_property": ["r²SCAN single point with band energies, 5 runs (9 atoms, 240 k-points): from 10 s (bands at 111 k-points) to 17 s (bands at 320 k-points) on 16 vCPUs (AMD EPYC), summing to 72 s.", "BoltzTraP2, band interpolation and Boltzmann transport, 3 runs (9 atoms, 4 bands): from 3 s (111 irreducible k-points) to 5 s (850 irreducible k-points) on 4 vCPUs (Intel Xeon), summing to 11 s.", "Together these used 20 vCPU-minutes."]}}